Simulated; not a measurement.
{"formula": "Sc2SiO5", "space_group": "C2/c", "property": "electronic permittivity and Born charges", "method": {"name": "HSE06 perturbation theory, with the ions held, on the structure from r²SCAN", "program": "dft", "known_error": "In our tests of HSE06 on 19 crystals without moments, the electronic permittivity was typically 2% from the measured one, and at worst 35% too low."}, "notes": ["The indices and the reflectance, at normal incidence, hold well below the gap and above the vibrations, and the polarisability is by Clausius and Mossotti's relation. A single permittivity is a mean over directions, and the single index and the reflectance follow from the mean electronic permittivity. The principal indices are listed lowest first, and the birefringence is their spread.", "Tensors have x along a and y in the plane of a and b, and a Born tensor is that of the atom at its site's listed position, with a row for each direction of the field. An element's sites are numbered in the structure's order.", "The structure's stability wasn't tested in HSE06.", "The remaining notes are on the crystal's structure and ground state.", "The gap in r²SCAN is typically 20 to 30% too narrow, by our tests."], "values": {"electronic_permittivity": 3.39, "refractive_index": 1.84, "principal_refractive_indices": [1.834, 1.834, 1.856], "birefringence": 0.023, "reflectance_below_the_gap": 0.088, "electronic_polarisability_Å3_per_formula_unit": 9.93, "electronic_permittivity_tensor": [[3.41, 0, -0.04], [0, 3.36, 0], [-0.04, 0, 3.4]], "born_charges_e": [{"site": "Sc1", "mean": 3.69, "tensor": [[3.55, -0.07, -0.27], [-0.15, 3.77, -0.13], [-0.25, -0.19, 3.75]]}, {"site": "Sc2", "mean": 3.71, "tensor": [[3.85, 0.55, 0], [0.42, 3.6, 0.1], [0.06, 0.06, 3.67]]}, {"site": "Si", "mean": 3.43, "tensor": [[3.62, 0.15, 0.15], [0.1, 3.32, 0.07], [0.06, -0.13, 3.35]]}, {"site": "O1", "mean": -2.36, "tensor": [[-2.89, 0.3, 0.5], [0.33, -1.92, -0.01], [0.45, 0.03, -2.28]]}, {"site": "O2", "mean": -2.08, "tensor": [[-1.5, -0.29, -0.46], [-0.34, -2.28, 0.22], [-0.49, 0.14, -2.47]]}, {"site": "O3", "mean": -2.17, "tensor": [[-2.14, -0.38, 0.4], [-0.39, -2.62, 0.14], [0.41, 0.17, -1.73]]}, {"site": "O4", "mean": -2.12, "tensor": [[-2.99, 0.24, 0.02], [0.28, -1.38, 0.19], [0.04, 0.21, -2.0]]}, {"site": "O5", "mean": -2.09, "tensor": [[-1.5, -0.27, -0.34], [-0.24, -2.49, 0.22], [-0.28, 0.19, -2.29]]}]}, "measured": ["Measured: refractive index 1.82 (monoclinic C2/c, single crystal, least principal value).", "Measured: refractive index 1.84 (monoclinic C2/c, single crystal, middle principal value)."], "structure": {"cell": {"a": 13.664, "b": 6.426, "c": 9.966, "beta": 121.01}, "sites": [["Sc", "8f", 0.0452, 0.2455, 0.4872], ["Sc", "8f", 0.1409, 0.1172, 0.8445], ["Si", "8f", 0.1812, 0.4024, 0.309], ["O", "8f", 0.0137, 0.0956, 0.8927], ["O", "8f", 0.0814, 0.4718, 0.1346], ["O", "8f", 0.1294, 0.2046, 0.3549], ["O", "8f", 0.2021, 0.156, 0.6878], ["O", "8f", 0.2025, 0.4164, 0.934]], "relaxed_in": "r²SCAN", "starting_structure": "a calculated one from the Materials Project"}, "ground_state": {"method": "r²SCAN", "program": "dft", "energy_above_hull_meV_per_atom": 15, "magnetic_order": "none"}, "run_times": {"this_property": ["HSE06 single point (32 atoms, 12 k-points): 25 s on 16 vCPUs (AMD EPYC).", "HSE06 DFPT permittivity and Born charges with their ground state (32 atoms, 12 k-points): 9.4 min on 16 vCPUs (AMD EPYC).", "Together these used 2.6 vCPU-hours."]}}